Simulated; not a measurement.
{"formula": "Mn2S3", "space_group": "C2/m", "property": "plasma frequency and Fermi velocity", "method": {"name": "r²SCAN", "program": "The DFT code and BoltzTraP2 26.3.1", "known_error": "In our tests on 28 metals, its plasma frequencies missed the measured ones by 13% in the median and were mostly too high, most of all in the magnets Fe and FeSn, at 1.7 and 2.6 times the measured."}, "notes": ["BoltzTraP2 interpolated the bands from 2543 irreducible k-points. The sums over the Fermi surface are at 300 K, without spin–orbit coupling. The plasma frequency is Drude's, unscreened. All electrons are taken to have one mean free path λ, which isn't calculated. Correlations that make electrons heavier are left out.", "These are the figures of the magnetic order that is given, and can change much with that order.", "The remaining notes are on the crystal's structure and ground state.", "Without a U, r²SCAN can turn an insulating sulfide or selenide with moments into a metal, as r²SCAN did GaV₄S₈ in our tests, though most such metals had no gap in HSE06 either.", "r²SCAN can give a metal moments that are too large, or that the real one lacks, and can choose the wrong order.", "r²SCAN's large moments on Mn made several metals' volumes over 5% too large in our tests."], "caution": "The crystal's structure or ground state is in some doubt; see the notes after the results.", "structure": {"cell": {"a": 6.095, "b": 10.513, "c": 6.179, "beta": 109.87}, "sites": [["Mn", "2a", 0, 0, 0], ["Mn", "2d", 0, 0.5, 0.5], ["Mn", "4g", 0, 0.3388, 0], ["S", "4i", 0.2643, 0, 0.7467], ["S", "8j", 0.248, 0.1604, 0.2244]], "relaxed_in": "r²SCAN", "starting_structure": "a calculated one from the Alexandria database"}, "values": {"plasma_frequency_eV": 2.32, "rms_fermi_velocity_1e5_m_per_s": 3.87, "resistivity_times_mean_free_path_1e-16_ohm_m2": 38.2, "lowest_plasma_frequency_eV": 1.84, "highest_plasma_frequency_eV": 2.64, "resistivity_times_mean_free_path_along_best_axis_1e-16_ohm_m2": 30.5, "resistivity_times_mean_free_path_along_worst_axis_1e-16_ohm_m2": 54.4, "spin_polarisation_of_current_percent": 100}, "ground_state": {"method": "r²SCAN", "program": "dft", "energy_above_hull_meV_per_atom": 20, "magnetic_order": "ferromagnetic", "kind_of_order_is_decided_in_this_method": false}, "notes_on_the_results": {"notes": ["The plasma frequency is 2.64 eV at 4° from [101], 2.41 along b and 1.84 at 5° from [10−1], with a root mean square of 2.32.", "The resistivity times λ is 30.5 × 10⁻¹⁶ Ω m² at 3° from [101], 36.4 along b and 54.4 at 4° from [10−1], with a harmonic mean of 38.2.", "The mean plasma frequency is 2.32 eV for the majority spin and 0.00 eV for the minority spin, which add in squares. In these sums the two spins have 0.26 and 0.00 states per eV and atom. With one relaxation time, the current's spin polarisation is 100%, in favour of the majority spin.", "The remaining notes are on the crystal's structure and ground state.", "The magnetic order is undecided, since the lowest states are too close to rank with confidence."]}, "run_times": {"this_property": ["r²SCAN single point with band energies, 12 runs (10 atoms, 8×8×8 k-mesh, spin-polarised): from 21 s (bands at 452 k-points) to 68 s (bands at 509 k-points) on 16 vCPUs, summing to 9.4 min.", "BoltzTraP2, band interpolation and Boltzmann transport, 4 runs (10 atoms, 6 bands): from 5 s (129 irreducible k-points) to 44 s (2,543 irreducible k-points) on 4 vCPUs (AMD EPYC), summing to 61 s.", "Together these used 2.6 vCPU-hours."]}}